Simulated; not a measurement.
{"formula": "SrYAgTe3", "space_group": "P2_1/m", "property": "relaxed structure and formation energy", "method": {"name": "r²SCAN+rVV10", "program": "dft", "known_error": "On compounds with a large volume per atom in our tests, it missed measured formation enthalpies by 0.06 eV per atom and volumes by 1.7% on average. Its competing phases and elements may have used any of our builds. Put on one zero, their energies agreed within 0.13 meV per atom in nine of ten, but about one magnetic run in fifty ended in another state."}, "notes": ["A learned potential took the relaxation's first steps, and DFT finished it. No distortion of lower symmetry was looked for, except any that an order of spins or orbitals brings, so the crystal may be unstable against one.", "The values with spin–orbit coupling rest on a further run, with no atom moved. All the others leave it out.", "The hull is built from a list of measured and predicted phases of these elements, in the same method. Most of those were relaxed by a learned potential and then loosely by DFT, which in a few left the potential's cell as it was.", "In our tests the cohesive energies of 22 transition metals missed by 0.4 eV per atom on average, and a compound carries its elements' errors in proportion.", "A label such as Te1 counts that element's sites, in the structure's order.", "r²SCAN+rVV10 puts Cu's and Ag's filled d levels too high, so such a compound's gap is typically 0.6 to 1.1 eV too narrow, and can close.", "With spin–orbit coupling a gap in r²SCAN+rVV10 is usually too narrow, so it needn't be nearer the real one than the gap without."], "caution": "Some of these results are doubtful; see the notes after them.", "values": {"formation_energy_eV_per_atom": -1.428, "energy_above_hull_meV_per_atom": 0, "cohesive_energy_eV_per_atom": 4.26, "band_gap_eV": 0.87, "gap_is_direct": false, "least_direct_gap_eV": 0.94, "density_g_per_cm3": 5.89, "volume_Å3_per_atom": 31.37, "magnetic_order": "none", "formation_energy_with_spin_orbit_eV_per_atom": -1.42, "band_gap_with_spin_orbit_eV": 0.72, "least_direct_gap_with_spin_orbit_eV": 0.8, "dimensions_of_bonding": 3, "is_polar": false, "nearest_neighbours_Å": {"Ag–Te": 2.83, "Y–Te": 3.05, "Sr–Te": 3.33}, "neighbours": {"Ag": "4 Te (1 at 2.83, 2 at 2.87 and 1 at 2.94 Å), 2 Ag at 2.90 Å, 2 Y at 3.62 Å and 1 Sr at 3.67 Å [AgTe₄ tetrahedron, angles 97 to 120°]", "Sr": "7 Te at 3.33 to 3.68 Å and 1 Ag at 3.67 Å", "Y": "6 Te (1 at 3.05, 4 at 3.08 and 1 at 3.11 Å) and 2 Ag at 3.62 Å [YTe₆ octahedron, angles 86 to 99°]", "Te1": "1 Ag at 2.83 Å, 2 Y at 3.08 Å and 3 Sr (2 at 3.37 and 1 at 3.68 Å)", "Te2": "3 Y (2 at 3.08 and 1 at 3.11 Å) and 2 Sr at 3.33 Å", "Te3": "3 Ag (2 at 2.87 and 1 at 2.94 Å), 1 Y at 3.05 Å and 2 Sr at 3.39 Å"}, "lowest_mixture_of_other_formulas": [{"formula": "SrY2Te4", "space_group": "Pnma", "share_of_atoms": 0.583, "formation_energy_eV_per_atom": -1.789, "structure_is_by_analogy": true}, {"formula": "Ag2Te", "space_group": "P2_1/c", "share_of_atoms": 0.25, "formation_energy_eV_per_atom": -0.081, "structure_is_from": "the Materials Project"}, {"formula": "SrTe", "space_group": "Fm-3m", "share_of_atoms": 0.167, "formation_energy_eV_per_atom": -2.04, "structure_is_from": "the Materials Project"}], "energy_above_that_mixture_meV_per_atom": -24}, "structure": {"cell": {"a": 8.886, "b": 4.399, "c": 9.932, "beta": 104.15}, "sites": [["Ag", "2e", 0.0811, 0.25, 0.082], ["Sr", "2e", 0.1962, 0.25, 0.7511], ["Y", "2e", 0.6774, 0.25, 0.6661], ["Te", "2e", 0.0928, 0.25, 0.3694], ["Te", "2e", 0.5669, 0.25, 0.3434], ["Te", "2e", 0.7408, 0.25, 0.9816]], "relaxed_in": "r²SCAN+rVV10", "before_relaxation": {"source": "a calculated one from the Alexandria database", "space_group": "P2_1/m", "cell": {"a": 8.962, "b": 4.429, "c": 10.042, "beta": 104.04}, "sites": [["Ag", "2e", 0.0824, 0.25, 0.0854], ["Sr", "2e", 0.1947, 0.25, 0.7521], ["Y", "2e", 0.6771, 0.25, 0.6669], ["Te", "2e", 0.0939, 0.25, 0.3709], ["Te", "2e", 0.5678, 0.25, 0.345], ["Te", "2e", 0.7418, 0.25, 0.9813]]}}, "notes_on_the_results": {"notes": ["Through its 4 Te, Ag shares edges with 2 Ag, 3 Sr and 2 Y, and corners with 2 Ag (Ag–Te–Ag 100°), 3 Sr and 1 Y. Through its 7 Te, Sr shares faces with 2 Sr, edges with 3 Ag, 2 Sr and 4 Y, and corners with 3 Ag and 6 Y. Through its 6 Te, Y shares edges with 2 Ag, 4 Sr and 4 Y, and corners with 1 Ag and 6 Sr.", "The formation energy is relative to fcc Ag, fcc Sr (ferromagnetic in r²SCAN+rVV10, unlike the real metal; the moments lower that metal by about 8 meV per Sr atom), hcp Y (ferromagnetic in r²SCAN+rVV10, unlike the real metal; the moments lower that metal by about 40 meV per Y atom) and trigonal Te.", "Another structure of this formula, one from OQMD in space group Pnma, lies 3 meV per atom below the crystal, which counts as a tie, and has nearly the same volume.", "No moments survive from a start with parallel spins.", "The band gap is indirect, from Γ to the zone-boundary point k = (0, 0, 0.5). The least direct gap lies at Γ. Here k is in the reciprocal axes of the conventional cell."]}, "run_times": {"relaxation_and_ground_state": ["The learned potential PET-MAD, first guess at the structure, which DFT may not use (12 atoms): 14 s on 4 vCPUs (Intel Xeon).", "r²SCAN+rVV10 single point, 2 runs (12 atoms): 13 s (36 k-points) and 23 s (30 k-points, spin-polarised) on 4 vCPUs (AMD EPYC).", "r²SCAN+rVV10 single point, 2 runs (12 atoms): 9 s (100 k-points) and 11 s (128 k-points) on 16 vCPUs (AMD EPYC).", "r²SCAN+rVV10 relaxation (12 atoms, 48 k-points, 6 steps): 13 s on 16 vCPUs (AMD EPYC).", "r²SCAN+rVV10 single point with band energies, 2 runs (12 atoms, 72 k-points): 12 s (bands at 11 k-points) and 20 s (bands at 92 k-points) on 16 vCPUs (AMD EPYC).", "r²SCAN+rVV10+SOC single point with band energies, 2 runs (12 atoms, 36 k-points): 20 s (bands at 13 k-points) and 20 s (with a search for the band edges over many further k-points) on 16 vCPUs (AMD EPYC).", "Together these used 31 vCPU-minutes."]}}